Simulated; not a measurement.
{"formula": "ZnInAsTe", "space_group": "R3m", "property": "point defect", "of": {"defect": "Fe on Zn's site"}, "method": {"name": "r²SCAN+rVV10 supercell at one k-point, searched from several starting structures in PBEsol, corrected for its size, and set against HSE06's band edges", "program": "VASP 6.6.1, with our DFT code for the band edges and the permittivity, and pydefect 0.10.1 for the correction", "known_error": "Twenty-nine levels of Ti to Cu, nearly all in tetrahedral semiconductors, were 0.2 eV from measured ones on average, but both in gaps of over 3.5 eV were 0.8 too high; formation energies were 0.5 eV off for Schottky and Frenkel pairs, nearly all in halides, and a like calculation of neutral oxygen vacancies was 0.8 eV off."}, "notes": ["Charges from +2 to −2 were calculated, in a supercell of 48 atoms whose images lie 11.4 Å apart. There, at one mean-value k-point, away from Γ, VASP relaxed 26 defect structures with PBEsol, and then, with r²SCAN+rVV10, the best at each charge that the defect held. A relaxation stops, often at its first step in the second functional, once it is predicted to gain under 4 meV more in the first or 8 meV in the second, and that gain is counted. One that runs out of steps may have up to 50 meV left. The size correction (after Kumagai and Oba) uses a static permittivity of 12.9.", "An electron that might trap itself beside it wasn't sought. Only the nearest neighbours are listed, so longer bonds may be left out.", "The remaining notes are on the crystal's structure and ground state.", "Without spin–orbit coupling, a narrow gap in r²SCAN+rVV10 of a compound of Sb, Te, Hg or Tl can be too wide as well as too narrow.", "With spin–orbit coupling a gap in r²SCAN+rVV10 is usually too narrow, so it needn't be nearer the real one than the gap without."], "caution": "Some of these results are doubtful; see the notes after them.", "structure": {"cell": {"a": 4.303, "c": 21.095}, "sites": [["Zn", "3a", 0, 0, 0], ["In", "3a", 0, 0, 0.4875], ["As", "3a", 0, 0, 0.1149], ["Te", "3a", 0, 0, 0.6227]], "relaxed_in": "r²SCAN+rVV10", "starting_structure": "a calculated one, made by putting other elements into a structure from the Materials Project or the Crystallography Open Database and relaxing it with the learned potential PET-OMat"}, "values": {"host_band_gap_eV": 1.01, "stable_charges": [1, 0], "further_charges_may_be_stable": true, "transition_levels": [{"charges": "+1/0", "above_valence_band_eV": 0.28, "below_conduction_band_eV": 0.74}], "formation_energy_with_fermi_level_at_valence_band_top_eV": {"+1": 0.41, "0": 0.69, "-1": 1.98}, "formation_energy_with_fermi_level_in_mid_gap_eV": 0.69, "growth_for_these_energies": {"favours_the_defect": "most", "chemical_potentials_from_elements_at_0_K_eV": {"Fe": -0.02, "Zn": -0.64}, "in_equilibrium_with": ["the phases into which the crystal would decompose, in its place", "solid InAs from the Materials Project", "solid ZnTe from the Materials Project", "solid Fe₁₄As from our own calculations", "solid FeAs₂ from the Materials Project", "solid ZnIn₃AsTe₄ (structure by analogy)"]}, "unpaired_electrons": {"+1": 5, "0": 4}, "capture_of_a_carrier": {"charge_before": 1, "captures": "electron", "zero_phonon_line_eV": 0.74, "relaxation_energy_eV": 0.09, "mean_phonon_energy_meV": null, "huang_rhys_factor": null, "classical_barrier_to_nonradiative_capture_eV": null, "emission_peak_if_radiative_eV": 0.65, "emission_width_at_300_K_eV": 0.16}}, "ground_state": {"method": "r²SCAN+rVV10", "program": "our DFT code", "energy_above_hull_meV_per_atom": 10, "magnetic_order": "none"}, "notes_on_the_results": {"notes": ["Aligned by the mean electrostatic potential, HSE06's valence-band top lies 0.20 eV below r²SCAN+rVV10's, and its conduction-band bottom 0.16 eV above r²SCAN+rVV10's, whose gap is 0.66 eV with the supercell's settings. These values leave out spin–orbit coupling, which narrows the ground state's gap by 0.19 eV. Unless it is said below, a deep level stays put while those edges move, so its depth changes by that edge's shift.", "No negative state was found to be stable in the gap (though the crossing (0/−1) lies only 0.28 eV inside the conduction band).", "At a charge of 0, with four unpaired electrons and 93% of the atoms' spin on one Fe, it has 1 As at 2.41 Å and 3 Te at 2.64 Å, where Zn had 1 As at 2.42 Å and 3 Te at 2.65 Å. At a charge of +1, with five unpaired electrons and 83% of the atoms' spin on one Fe, it has 1 As at 2.41 Å and 3 Te at 2.62 Å, where Zn had 1 As at 2.42 Å and 3 Te at 2.65 Å.", "These energies put the crystal 10 meV per atom above its competing phases of other formulas, which is within the functional's error, so it is taken as level with them, which narrows the chemical potentials' range or fixes them.", "At a charge of +1 the defect can capture an electron from the conduction-band bottom, which frees 0.74 eV. The atoms then move, by 1.3 amu^½ Å in mass-weighted distance, and give 0.09 eV to phonons, so the emission peaks at 0.65 eV. Of that relaxation, 0.03 eV is the correction for the cell's size, mostly for the ions' polarisation beyond it. The motion and its forces are only those within the cell. They relax too little within the cell for the phonons' energy to be told from noise, but by a classical estimate the band is 0.16 eV wide at half its height at 300 K. As it came, that energy is 20 meV, for a Huang–Rhys factor of 4.5, which is only for information. The two states' parabolas cross 1.2 eV up, which is the classical barrier to capture without light. Any error in HSE06's gap passes into these energies. This isn't the light of a transition within Fe's own d or f shells, which wasn't calculated. With so little relaxation the barrier can't be told from noise either. In our tests in GaN, this method's emission peaks were 0.15 to 0.9 eV too low.", "Where Fe has a partly filled d or f shell, its levels are less sure, since r²SCAN misplaces such a shell. At a charge of +2 a state with four unpaired electrons lay lowest in PBEsol, but had some of its charge in a band. So the one that was kept, with no unpaired electrons, may be an excited state, and that charge more stable than it seems.", "With the Fermi level at the valence-band top, the formation energy is 1.85 eV at a charge of +2. By these runs that charge is never stable, and in a larger cell the defect may not keep it."]}, "run_times": {"this_property": ["Our DFT code, r²SCAN single point, 2 runs (4 atoms): 5 s (108 k-points) and 6 s (392 k-points) on 4 vCPUs.", "Our DFT code, r²SCAN single point with band energies, 5 runs (4 atoms, 196 k-points): from 7 s (bands at 4 k-points) to 19 s (bands at 150 k-points) on 4 vCPUs, summing to 52 s.", "Our DFT code, HSE06 single point with band energies (4 atoms, 196 k-points, bands at 2 k-points): 53 s on 16 vCPUs (AMD EPYC).", "Our DFT code, r²SCAN DFPT Γ-point phonons, permittivity and Born charges with their ground state (4 atoms, 392 k-points, further k-points of its own for the field's response): 73 s on 16 vCPUs (AMD EPYC).", "pydefect, finite-size charge corrections, 28 runs: 2 to 3 s each on 4 vCPUs (AMD EPYC), summing to 68 s.", "Its runs, timed or not, include those on the perfect crystal, and any on an element, but not those behind its hull of competing phases."]}}